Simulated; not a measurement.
{"formula": "C10H9BrN4S", "space_group": "P-1", "property": "relaxed structure and formation energy", "method": {"name": "r²SCAN+rVV10", "program": "dft", "known_error": "On molecular and organic crystals with hydrogen in our tests, none with a Hubbard U, it put 14 formation energies 0.1 eV per atom below their measured enthalpies, and made volumes 5% too small, on average. Its competing phases and elements may have used any of our builds. Put on one zero, their energies agreed within 0.13 meV per atom in nine of ten, but about one magnetic run in fifty ended in another state."}, "notes": ["The hull is built from a list of measured and predicted phases of these elements, in the same method. Most of those were relaxed by a learned potential and then loosely by DFT, which in a few left the potential's cell as it was.", "The formation energy leaves out zero-point energy, which matters with so much hydrogen, and in our tests those of compounds rich in N–H bonds lay 0.06 to 0.19 eV per atom below their measured enthalpies.", "The cohesive energy is relative to free atoms, and not to free molecules.", "An organic compound can lie far above the hull and still keep, since its bonds change only over high barriers.", "The groups are judged by their atoms' distances, and leave out bonds to metals.", "A label such as C1 counts that element's sites, in the structure's order.", "The formation energy is relative to graphite, H₂ molecules, N₂ molecules, orthorhombic S₈ and solid Br₂.", "Our list of phases has no other structure of this formula, so none was compared.", "In a crystal of molecules, the gap in r²SCAN+rVV10 was typically 35 to 45% narrower than by G₀W₀ in our tests."], "structure": {"cell": {"a": 6.876, "b": 7.534, "c": 11.411, "alpha": 81.64, "beta": 86.53, "gamma": 68.89}, "sites": [["C", "2i", 0.0131, 0.1146, 0.1548], ["C", "2i", 0.0583, 0.7909, 0.4185], ["C", "2i", 0.0813, 0.6799, 0.0356], ["C", "2i", 0.1068, 0.2857, 0.5956], ["C", "2i", 0.1294, 0.8025, 0.9441], ["C", "2i", 0.2136, 0.5936, 0.1311], ["C", "2i", 0.2608, 0.9687, 0.3766], ["C", "2i", 0.3124, 0.8417, 0.9511], ["C", "2i", 0.3936, 0.6351, 0.1361], ["C", "2i", 0.4433, 0.76, 0.0472], ["H", "2i", 0.0614, 0.3494, 0.9681], ["H", "2i", 0.0559, 0.3963, 0.6545], ["H", "2i", 0.1528, 0.1508, 0.1533], ["H", "2i", 0.1464, 0.3478, 0.5095], ["H", "2i", 0.1787, 0.4944, 0.2001], ["H", "2i", 0.2448, 0.1718, 0.6349], ["H", "2i", 0.3518, 0.9349, 0.8797], ["H", "2i", 0.4156, 0.8509, 0.5391], ["H", "2i", 0.4164, 0.2081, 0.9467], ["N", "2i", 0.0309, 0.9966, 0.76], ["N", "2i", 0.0988, 0.9266, 0.3348], ["N", "2i", 0.1843, 0.745, 0.5077], ["N", "2i", 0.3067, 0.8536, 0.4802], ["S", "2i", 0.3733, 0.1264, 0.3186], ["Br", "2i", 0.4261, 0.4803, 0.7331]], "relaxed_in": "r²SCAN+rVV10", "before_relaxation": {"source": "a measured one from the Crystallography Open Database", "space_group": "P-1", "cell": {"a": 6.924, "b": 7.607, "c": 11.598, "alpha": 82.45, "beta": 88.34, "gamma": 68.2}, "sites": [["C", "2i", 0.0076, 0.1162, 0.1557], ["C", "2i", 0.0624, 0.7951, 0.414], ["C", "2i", 0.0843, 0.6829, 0.0321], ["C", "2i", 0.099, 0.2828, 0.6022], ["C", "2i", 0.1348, 0.7997, 0.9439], ["C", "2i", 0.2153, 0.5956, 0.1288], ["C", "2i", 0.2583, 0.9725, 0.3766], ["C", "2i", 0.3184, 0.8339, 0.9542], ["C", "2i", 0.3955, 0.6335, 0.1374], ["C", "2i", 0.4486, 0.7514, 0.0516], ["H", "2i", 0.0394, 0.3374, 0.9735], ["H", "2i", 0.0478, 0.3818, 0.6514], ["H", "2i", 0.129, 0.1408, 0.1593], ["H", "2i", 0.1335, 0.3346, 0.528], ["H", "2i", 0.183, 0.514, 0.1862], ["H", "2i", 0.2209, 0.1828, 0.6377], ["H", "2i", 0.3534, 0.9121, 0.8957], ["H", "2i", 0.3843, 0.8458, 0.5384], ["H", "2i", 0.4302, 0.2249, 0.941], ["N", "2i", 0.0353, 0.9917, 0.762], ["N", "2i", 0.0992, 0.9298, 0.3339], ["N", "2i", 0.189, 0.7494, 0.5027], ["N", "2i", 0.3081, 0.8592, 0.4775], ["S", "2i", 0.3651, 0.1312, 0.3216], ["Br", "2i", 0.4272, 0.4831, 0.7303]]}}, "values": {"formation_energy_eV_per_atom": 0.052, "energy_above_hull_meV_per_atom": 307, "cohesive_energy_eV_per_atom": 4.82, "band_gap_eV": 2.49, "gap_is_direct": false, "least_direct_gap_eV": 2.52, "density_g_per_cm3": 1.81, "volume_Å3_per_atom": 10.91, "magnetic_order": "none", "covalent_groups_of_non_metals_per_formula_unit": {"C10H9BrN4S": 1}, "dimensions_of_bonding": 0, "is_polar": false, "nearest_neighbours_Å": {"H–N": 1.03, "C–H": 1.08, "C–N": 1.28, "N–N": 1.36, "C–C": 1.38, "C–S": 1.68, "C–Br": 1.9}, "neighbours": {"C1": "1 H at 1.09 Å, 1 N at 1.28 Å and 1 C at 1.45 Å (N–C–C 119°)", "C2": "2 N at 1.30 and 1.39 Å and 1 C at 1.47 Å", "C3, C6, C8 and C10": "1 H at 1.08 Å and 2 C at 1.38 to 1.40 Å (C–C–C 119 to 121°)", "C4": "3 H at 1.09 Å and 1 C at 1.47 Å", "C5": "3 C (2 at 1.40 and 1 at 1.45 Å)", "C7": "2 N at 1.34 and 1.39 Å (103° apart) and 1 S at 1.68 Å", "C9": "2 C at 1.39 Å (121° apart) and 1 Br at 1.90 Å", "H1, H2, H3, H4, H5, H6, H7 and H9": "1 C at 1.08 to 1.09 Å", "H8": "1 N at 1.03 Å, facing 1 S at 2.31 Å (N–H···S 173°)", "N1 and N3": "1 C at 1.28 to 1.30 Å and 1 N at 1.36 to 1.37 Å (C–N–N 105 to 120°)", "N2": "1 N at 1.36 Å and 2 C at 1.39 Å", "N4": "1 H at 1.03 Å, 1 C at 1.34 Å and 1 N at 1.37 Å (C–N–N 114°)", "S": "1 C at 1.68 Å", "Br": "1 C at 1.90 Å"}, "lowest_mixture_of_other_formulas": [{"formula": "C", "share_of_atoms": 0.353}, {"formula": "NH4Br", "space_group": "P-43m", "share_of_atoms": 0.24, "formation_energy_eV_per_atom": -0.6, "structure_is_from": "the Materials Project"}, {"formula": "C3H6N6", "space_group": "P2_1/c", "share_of_atoms": 0.233, "formation_energy_eV_per_atom": -0.23}, {"formula": "(NH4)2S5", "space_group": "P2_1/c", "share_of_atoms": 0.1, "formation_energy_eV_per_atom": -0.3, "structure_is_from": "the Materials Project"}, {"formula": "(NH4)2S", "space_group": "Fm-3m", "share_of_atoms": 0.073, "formation_energy_eV_per_atom": -0.377, "structure_is_from": "OQMD"}], "energy_above_that_mixture_meV_per_atom": 307}, "measured": ["Measured at 100 K: a = 6.924 Å, b = 7.607 Å, c = 11.598 Å, α = 82.45°, β = 88.34° and γ = 68.20° (Fun et al., Acta Crystallographica E, 2008; COD 2218943). The relaxed volume is 3.0% smaller. In the measured cell, the relaxed fractional coordinates put every atom but H within 0.10 Å of its measured place, and every H within 0.26 Å. A measured place of H is often rough, above all where it was found with X-rays, which hardly see H and put it too near the atom that it is bonded to."], "notes_on_the_results": {"notes": ["DFT reaches this structure both by itself and after a learned potential has taken the relaxation's first steps. No distortion of lower symmetry was looked for, except any that an order of spins or orbitals brings, so the crystal may be unstable against one.", "The strongest bonds, judged by their lengths, form separate C₁₀H₉N₄SBr groups, and the shortest contact between those is H–H at 2.27 Å. Between atoms other than H it is N–Br at 3.16 Å.", "No moments survive from a start with parallel spins.", "The band gap is indirect, from the zone-boundary point k = (0.5, 0.5, 0) to the zone-boundary point k = (0.5, 0, 0). The least direct gap lies at a point near k = (0.48, 0.05, −0.15). Here k is in the reciprocal axes of the conventional cell."]}, "run_times": {"relaxation_and_ground_state": ["The learned potential PET-MAD, first guess at the structure, which DFT may not use (50 atoms): 38 s on 4 vCPUs (AMD EPYC).", "r²SCAN+rVV10 single point, 2 runs (50 atoms, 18 k-points, spin-polarised): 12 s each on 16 vCPUs.", "r²SCAN+rVV10 relaxation, 4 runs (50 atoms): from 9 s (18 k-points, 2 steps) to 29 s (18 k-points, 14 steps) on 16 vCPUs (AMD EPYC), summing to 85 s.", "r²SCAN+rVV10 single point with band energies, 3 runs (50 atoms, 18 k-points): from 13 s (bands at 30 k-points) to 20 s (bands at 87 k-points) on 16 vCPUs, summing to 51 s.", "Together these used 45 vCPU-minutes."]}}